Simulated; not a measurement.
{"formula": "Sc6GaSb2", "space_group": "P-62m", "property": "plasma frequency and Fermi velocity", "method": {"name": "r²SCAN", "program": "The DFT code and BoltzTraP2 26.3.1", "known_error": "In our tests on 28 metals, its plasma frequencies missed the measured ones by 13% in the median and were mostly too high, most of all in the magnets Fe and FeSn, at 1.7 and 2.6 times the measured."}, "notes": ["BoltzTraP2 interpolated the bands from 108 irreducible k-points. The sums over the Fermi surface are at 300 K, without spin–orbit coupling. The plasma frequency is Drude's, unscreened. All electrons are taken to have one mean free path λ, which isn't calculated. Correlations that make electrons heavier are left out.", "These are the figures of the magnetic order that is given, and can change much with that order.", "The remaining notes are on the crystal's structure and ground state.", "r²SCAN can give a metal moments that are too large, or that the real one lacks, and can choose the wrong order."], "values": {"plasma_frequency_eV": 1.66, "rms_fermi_velocity_1e5_m_per_s": 1.98, "resistivity_times_mean_free_path_1e-16_ohm_m2": 40.1, "lowest_plasma_frequency_eV": 1.27, "highest_plasma_frequency_eV": 2.25, "resistivity_times_mean_free_path_along_best_axis_1e-16_ohm_m2": 23.6, "resistivity_times_mean_free_path_along_worst_axis_1e-16_ohm_m2": 61.7, "spin_polarisation_of_current_percent": -18}, "structure": {"cell": {"a": 7.584, "c": 4.136}, "sites": [["Sc", "3f", 0.4038, 0, 0], ["Sc", "3g", 0.7598, 0, 0.5], ["Ga", "1a", 0, 0, 0], ["Sb", "2d", "1/3", "2/3", 0.5]], "relaxed_in": "r²SCAN", "starting_structure": "a calculated one from the Alexandria database"}, "ground_state": {"method": "r²SCAN", "program": "dft", "energy_above_hull_meV_per_atom": 0, "magnetic_order": "ferromagnetic"}, "notes_on_the_results": {"notes": ["The plasma frequency is 1.27 eV in the ab plane and 2.25 along c, with a root mean square of 1.66.", "The resistivity times λ is 61.7 × 10⁻¹⁶ Ω m² in the ab plane and 23.6 along c, with a harmonic mean of 40.1.", "The mean plasma frequency is 1.06 eV for the majority spin and 1.27 eV for the minority spin, which add in squares. In these sums the two spins have 0.13 and 0.48 states per eV and atom, with root-mean-square velocities of 2.74 and 1.72 × 10⁵ m/s. With one relaxation time, the current's spin polarisation is 18%, in favour of the minority spin."]}, "run_times": {"this_property": ["r²SCAN single point with band energies, 3 runs (9 atoms, 576 k-points, spin-polarised): from 27 s (bands at 42 k-points) to 51 s (bands at 320 k-points) on 16 vCPUs (AMD EPYC), summing to 1.8 min.", "BoltzTraP2, band interpolation and Boltzmann transport, 2 runs (9 atoms, 11 bands): 3 s (42 irreducible k-points) and 3 s (108 irreducible k-points) on 4 vCPUs (AMD EPYC).", "Together these used 30 vCPU-minutes."]}}